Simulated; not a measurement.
{"formula": "NiCu5Au4", "space_group": "P4/mmm", "property": "relaxed structure and formation energy", "method": {"name": "r²SCAN", "program": "our DFT code", "known_error": "On alloys and other crystals with few anions or none in our tests, it missed measured formation enthalpies by 0.05 eV per atom and volumes by 1.5% on average. Its competing phases and elements may have used any of our builds. Put on one zero, their energies agreed within 0.13 meV per atom in nine of ten, but about one magnetic run in fifty ended in another state."}, "notes": ["The values with spin–orbit coupling rest on a further run, with no atom moved. All the others leave it out. In our tests on six compounds, our DFT code and VASP differed by 0.01 eV per atom on average in the coupling's effect on the formation energy.", "The hull is built from a list of measured and predicted phases of these elements, in the same method. Most of those were relaxed by a learned potential and then loosely by DFT, which in a few left the potential's cell as it was.", "In our tests the cohesive energies of 22 transition metals missed by 0.4 eV per atom on average, and a compound carries its elements' errors in proportion.", "The states at the Fermi level are averaged over about 0.1 eV.", "A label such as Cu1 counts that element's sites, in the structure's order.", "The formation energy is relative to ferromagnetic fcc Ni, fcc Cu and fcc Au.", "Our list of phases has no other structure of this formula, so none was compared."], "values": {"formation_energy_eV_per_atom": -0.015, "energy_above_hull_meV_per_atom": 32, "cohesive_energy_eV_per_atom": 3.8, "band_gap_eV": 0.0, "states_at_fermi_level_per_eV_per_atom": 0.31, "unenhanced_sommerfeld_coefficient_mJ_per_K2_per_mol_of_atoms": 0.74, "density_g_per_cm3": 14.02, "volume_Å3_per_atom": 13.79, "magnetic_order": "none", "formation_energy_with_spin_orbit_eV_per_atom": -0.026, "band_gap_with_spin_orbit_eV": 0.0, "states_at_fermi_level_with_spin_orbit_per_eV_per_atom": 0.32, "dimensions_of_bonding": 3, "is_polar": false, "nearest_neighbours_Å": {"Ni–Cu": 2.44, "Cu–Au": 2.69}, "neighbours": {"Ni": "8 Cu at 2.44 Å and 4 Ni at 2.83 Å", "Cu1": "8 Au at 2.70 Å and 4 Cu at 2.83 Å [cuboctahedron]", "Cu2": "4 Ni at 2.44 Å, 4 Au at 2.69 Å and 5 Cu (1 at 2.78 and 4 at 2.83 Å)", "Cu3": "8 Au at 2.70 Å and 4 Cu at 2.83 Å [cuboctahedron]", "Au1": "8 Cu (4 at 2.69 and 4 at 2.70 Å) and 4 Au at 2.83 Å", "Au2": "8 Cu at 2.70 Å and 4 Au at 2.83 Å [cuboctahedron]"}, "shortest_distances_of_other_pairs_Å": {"Ni–Au": 3.19}, "lowest_mixture_of_other_formulas": [{"formula": "CuAu", "space_group": "P4/mmm", "share_of_atoms": 0.7, "formation_energy_eV_per_atom": -0.055, "structure_is_from": "the Materials Project"}, {"formula": "Cu3Au", "space_group": "Pm-3m", "share_of_atoms": 0.2, "formation_energy_eV_per_atom": -0.041, "structure_is_from": "the Materials Project"}, {"formula": "Ni", "share_of_atoms": 0.1}], "energy_above_that_mixture_meV_per_atom": 32}, "structure": {"cell": {"a": 2.827, "c": 17.258}, "sites": [["Ni", "1a", 0, 0, 0], ["Cu", "1d", 0.5, 0.5, 0.5], ["Cu", "2h", 0.5, 0.5, 0.0806], ["Cu", "2h", 0.5, 0.5, 0.2897], ["Au", "2g", 0, 0, 0.1846], ["Au", "2g", 0, 0, 0.395]], "relaxed_in": "r²SCAN", "before_relaxation": {"source": "a calculated one from the Alexandria database", "space_group": "P4/mmm", "cell": {"a": 3.014, "c": 15.746}, "sites": [["Ni", "1a", 0, 0, 0], ["Cu", "1d", 0.5, 0.5, 0.5], ["Cu", "2h", 0.5, 0.5, 0.0821], ["Cu", "2h", 0.5, 0.5, 0.2904], ["Au", "2g", 0, 0, 0.1852], ["Au", "2g", 0, 0, 0.3948]]}}, "notes_on_the_results": {"notes": ["DFT reaches this structure both by itself and after a learned potential has taken the relaxation's first steps. No distortion of lower symmetry was looked for, except any that an order of spins or orbitals brings, so the crystal may be unstable against one.", "No lower state came from starting with parallel or opposed spins."]}, "run_times": {"relaxation_and_ground_state": ["The learned potential PET-OMat, first guess at the structure, which DFT may not use (10 atoms): 13 s on 4 vCPUs (AMD EPYC).", "Our DFT code, r²SCAN single point, 12 runs: from 10 s (10 atoms, 256 k-points, light settings) to 41 s (20 atoms, 128 k-points, spin-polarised, light settings) on 4 vCPUs (AMD EPYC), summing to 3.7 min.", "Our DFT code, r²SCAN single point, 2 runs (20 atoms, 162 k-points, spin-polarised, light settings): 16 to 24 s each on 16 vCPUs (AMD EPYC).", "Our DFT code, r²SCAN relaxation (10 atoms, 324 k-points, 8 steps): 12 s on 16 vCPUs (AMD EPYC).", "Our DFT code, r²SCAN relaxation, 2 runs (10 atoms, 98 k-points): 11 s (2 steps) and 19 s (7 steps) on 4 vCPUs (AMD EPYC).", "Our DFT code, r²SCAN single point with band energies (10 atoms, 392 k-points, bands at 198 k-points): 12 s on 16 vCPUs (AMD EPYC).", "Our DFT code, r²SCAN single point with density of states (10 atoms, 162 k-points, 1,296-point k-mesh for the density of states): 21 s on 4 vCPUs (AMD EPYC).", "Our DFT code, r²SCAN+SOC single point with density of states (10 atoms, 162 k-points, 1,296-point k-mesh for the density of states): 36 s on 16 vCPUs (AMD EPYC).", "Together these used 46 vCPU-minutes."]}}